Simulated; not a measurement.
{"formula": "NiV2O6", "space_group": "Pbcn", "property": "band gap", "method": {"name": "HSE06, without phonons or spin–orbit coupling", "program": "dft", "known_error": "In our tests on 44 magnetic insulators of 3d metals, HSE06 missed the measured gap, mostly an edge of absorption, by 0.7 eV on average, and was usually too wide."}, "notes": ["The least direct gap is taken within one spin.", "HSE06's band edges were sought on its k-mesh, at points where the ground state's bands lie at or near their edges, and where its own levels pointed to a narrower gap. So a place that symmetry doesn't fix is usually taken from those bands, and is only rough.", "Excitations within a partly filled d shell can absorb light far below this gap.", "Coordinates of k are in the reciprocal axes of the conventional cell.", "The remaining notes are on the crystal's structure and ground state.", "r²SCAN+U can choose the wrong magnetic order, or give one to a crystal that really has none."], "caution": "The crystal's structure or ground state is in some doubt; see the notes after the results.", "values": {"band_gap_eV": 3.07, "gap_type": "between opposite spins", "valence_top_at": "near k = (0.44, 0, 0.38)", "conduction_bottom_at": "near k = (0, 0.33, 0)", "least_direct_gap_eV": 3.24, "least_direct_gap_at": "near k = (0.17, 0.25, 0)", "sizes_of_the_largest_moments_within_atomic_spheres_μB": {"Ni": 1.69}}, "structure": {"cell": {"a": 13.379, "b": 5.531, "c": 4.788}, "sites": [["Ni", "4c", 0, 0.1625, 0.25], ["V", "8d", 0.1618, 0.3191, 0.7443], ["O", "8d", 0.0829, 0.1254, 0.9003], ["O", "8d", 0.0966, 0.3945, 0.4389], ["O", "8d", 0.2463, 0.3668, 0.0913]], "relaxed_in": "r²SCAN+U (U = 2.4 eV on Ni and 1 eV on V)", "starting_structure": "a calculated one from the Materials Cloud three-dimensional crystals database, as copied in the data set Massive Atomic Diversity"}, "ground_state": {"method": "r²SCAN+U", "program": "dft", "energy_above_hull_meV_per_atom": 7, "band_gap_eV": 2.14, "magnetic_order": "ferromagnetic", "kind_of_order_is_decided_in_this_method": false}, "notes_on_the_results": {"notes": ["The valence top is in the majority spin, and the conduction bottom in the other.", "The remaining notes are on the crystal's structure and ground state.", "The crystal lies 7 meV per atom above another structure of this formula, a measured one (COD 2002496) in space group P-1.", "The magnetic order is undecided, since the lowest states are too close to rank with confidence."]}, "run_times": {"this_property": ["HSE06 single point with band energies (36 atoms, 30 k-points, bands at 5 k-points, spin-polarised): 11 min on 16 vCPUs (Intel Xeon)."]}}